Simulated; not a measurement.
{"guest": "Sb", "face": "NiSi₂(111)", "about": "Sb in place of Ni, from the face inwards. That bears on whether it gathers at the face of a growing film of NiSi2, or is buried in it. The face was cut from the crystal with a = 5.44 Å, with Si outermost.", "method": "Plane-wave PAW DFT in VASP 6.6.1, with its usual datasets at 450 eV. rev-vdW-DF2 made the structures, from the proposals of the learned potential PET-MAD. RPBE, BEEF-vdW and r²SCAN+rVV10 are single points on those, with all lengths scaled to each one's own lattice. The face is an ideal one, in a small cell with no other defect, and energies are electronic unless they say otherwise. The slab is Ni16Si32, 10.9 Å thick with its lowest 16 atoms held, in a cell of 0.51 nm² by 24.5 Å. Its k-mesh is 3×3 for structures and 5×5 for energies, which are extrapolated from a Gaussian smearing of 0.2 eV, and have a dipole correction. The slab's runs have no spin, and each state was tested for a magnet from one start in rev-vdW-DF2. Against rev-vdW-DF2's, lengths are +0.8% in RPBE, +0.3% in BEEF-vdW, -1.0% in r²SCAN+rVV10. The guest is counted from SbH3 less 3/2 H2, in the gas, and the atom that it replaces from ferromagnetic solid Ni, which needn't be in equilibrium with this compound.", "search": "One Ni atom was replaced in each of 2 of its planes. At each site, PET-MAD relaxed 32 starts up to 1.5 Å off the site, and DFT the lowest one or two that stayed within 2.4 Å of it and left the other atoms on theirs. Any structure in which whole planes of the film had slid was set aside, even if lower, since these values are for the unfaulted film. The guest may be lower between the atoms, on top of the face, or where a neighbour has filled the site, none of which is sought here, and nor is any barrier.", "known_errors": ["Our check against measurements, mostly quoted ones, had only lone atoms in pure metals, with no halogen and only two on a lattice site. It added the interstitials' zero-point energies. For the deepest H's energy against the enthalpy of solution in the bulk, in 14 cases (H), rev-vdW-DF2 was off by a mean 0.11 eV (24% of their mean size), and by 21% in the changes between them, which met our mark. The first figure is 42% in RPBE, 52% in BEEF-vdW and 23% in r²SCAN+rVV10. For the face's state against the deepest, beside the enthalpy of segregation, in 15 cases (C, S, Si and H), rev-vdW-DF2 was off by a mean 0.29 eV (23% of their mean size), and by 56% in the changes between them, which missed our mark. The first figure is 25% in RPBE, 25% in BEEF-vdW and 30% in r²SCAN+rVV10. Those on a lattice site were off by 0.70 eV (50%) and 0.75 eV (79%), against measurements that we had marked beforehand as weak.", "In random samples, the differences between a case's states and tops moved by a mean 0.01 eV (1% of their mean size) and at most 0.10 eV, in 174 cases, with two more k-points each way in rev-vdW-DF2. Lone atoms' formation energies then moved by a mean 0.01 eV (1% of their mean size) and at most 0.14 eV, in 171 cases. The Bader charges' grid wasn't tested.", "Our DFT code, a second code with its own datasets, differed on the energies between states and tops by a mean 0.02 eV (1% of their mean size) and at most 0.14 eV, in 122 cases, and in r²SCAN+rVV10 by a mean 0.02 eV (1% of their mean size) and at most 0.15 eV, in 122 cases. It didn't repeat the formation energies.", "On lattice sites, a larger slab moved those differences in rev-vdW-DF2 by a mean 0.11 eV (13% of their mean size) and at most 0.53 eV, in 18 cases, and the formation energies by a mean 0.09 eV (5% of their mean size) and at most 0.59 eV, in 20 cases.", "Between the atoms, a larger slab moved those differences in rev-vdW-DF2 by a mean 0.08 eV (4% of their mean size) and at most 0.37 eV, in 9 cases, and the formation energies by a mean 0.05 eV (4% of their mean size) and at most 0.20 eV, in 9 cases.", "With three times the starts, on the same potential, 1 of 119 states and 1 of 15 tops were new or over 0.05 eV lower."], "sites": [{"site_under_the_outermost_atoms_Å": 0.7, "the_guest_lies": "beside or over the vacancy, rather than in it", "formation_energy_eV": {"rev-vdW-DF2": -0.24, "RPBE": 0.2, "BEEF-vdW": -0.2, "r²SCAN+rVV10": -0.1, "range": "0.44 eV, 238% of their mean size", "signs": "differ"}, "energy_over_that_at_3.8_Å_eV": {"rev-vdW-DF2": -3.98, "RPBE": -3.84, "BEEF-vdW": -4.0, "r²SCAN+rVV10": -4.89, "range": "1.05 eV, 25% of their mean size", "signs": "agree"}, "in_rev-vdW-DF2": {"move_off_the_site_Å": 2.37, "height_over_the_clean_face's_outermost_atoms_Å": 1.66, "nearest_neighbours_Å": {"Si": [2.7, 2.7, 2.7]}, "bader_charge_e": 0.07, "largest_move_of_a_film_atom_Å": 0.12, "it_and_its_neighbours_Å": "Sb 0.00 0.00 1.66; Si 1.82 -1.05 -0.03; Si -1.82 -1.05 -0.03; Si 0.00 2.11 -0.03"}}, {"site_under_the_outermost_atoms_Å": 3.8, "the_guest_lies": "in the site", "formation_energy_eV": {"rev-vdW-DF2": 3.74, "RPBE": 4.03, "BEEF-vdW": 3.81, "r²SCAN+rVV10": 4.8, "range": "1.06 eV, 26% of their mean size", "signs": "agree"}, "in_rev-vdW-DF2": {"move_off_the_site_Å": 0.34, "height_over_the_clean_face's_outermost_atoms_Å": -3.48, "nearest_neighbours_Å": {"Si": [2.66, 2.66, 2.66, 2.68, 2.68, 2.69, 2.8, 2.82]}, "bader_charge_e": -0.07, "largest_move_of_a_film_atom_Å": 0.76, "it_and_its_neighbours_Å": "Sb 0.00 0.00 -3.48; Si -2.18 -1.26 -2.62; Si 0.00 2.52 -2.62; Si 2.18 -1.26 -2.62; Si 2.10 1.22 -4.62; Si -0.01 -2.43 -4.62; Si -2.11 1.22 -4.62; Si 0.01 0.00 -0.68; Si -0.02 0.01 -6.29"}}], "doubts": ["Some of these results are doubtful; see the notes after them."], "notes_on_the_results": {"doubts": ["The state at 3.8 Å isn't the lowest that was found. A structure with one of the film's atoms moved by over 1.5 Å lies 0.94 eV lower, in rev-vdW-DF2 on the structures' mesh, and such structures weren't sought for themselves."]}, "run_times": ["rev-vdW-DF2 single points on a crystal at several volumes in VASP, 2 runs (1 to 3 atoms): 356 to 471 s each on 16 vCPUs (AMD EPYC).", "RPBE single points on a crystal at several volumes in VASP, 2 runs (1 to 3 atoms): 41 to 51 s each on 16 vCPUs (AMD EPYC).", "BEEF-vdW single points on a crystal at several volumes in VASP, 2 runs (1 to 3 atoms): 380 to 430 s each on 16 vCPUs (AMD EPYC).", "r²SCAN+rVV10 single points on a crystal at several volumes in VASP, 2 runs (1 to 3 atoms): 106 to 172 s each on 16 vCPUs (AMD EPYC).", "a search with the learned potential PET-MAD, 3 runs (48 atoms): 31 to 73 s each on 16 vCPUs (AMD EPYC).", "rev-vdW-DF2 relaxation of a slab in VASP, with the learned potential PET-MAD choosing the steps, 5 runs (48 atoms): 270 to 468 s each on 16 vCPUs (AMD EPYC, Intel Xeon).", "rev-vdW-DF2 single point on a slab in VASP, with Bader's charges by critic2, 3 runs (48 atoms): 296 to 356 s each on 16 vCPUs (AMD EPYC).", "RPBE, BEEF-vdW and r²SCAN+rVV10 single points on a slab in VASP, 3 runs (48 atoms): 1,618 to 2,953 s each on 16 vCPUs (AMD EPYC).", "rev-vdW-DF2 test for spin in VASP, 3 runs (48 atoms): 600 to 705 s each on 16 vCPUs (AMD EPYC, Intel Xeon).", "rev-vdW-DF2 relaxation of a molecule, and its single points in four functionals, in VASP, 2 runs (2 to 4 atoms): 132 to 213 s each on 16 vCPUs (AMD EPYC)."]}